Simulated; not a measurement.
{"title": "NH₃(g) + H* → NH₂* + H₂(g), at a surface Ga atom on GaN(11-20)", "sort": "exchange with a surface group", "process": "epitaxy on GaN from the vapour, or its doping, pretreatment or contamination", "equation": "NH₃(g) + H* → NH₂* + H₂(g)", "surface": "GaN(11-20): the unreconstructed a-plane. It is clean but for the reacting site. The site is two bonded surface atoms (Ga and N), which each bear H. The step takes place at the first of those two atoms. In the equation, * marks a group on the surface.", "molecules": ["ammonia"], "series": [{"series": "exchange with a surface group, as the reaction changes (crystal: GaN; face: (11-20); cover of the other sites: none; other atom's group: H; at a surface Ga atom)", "what_changes": "the reaction", "here": "NH₃(g) + H* → NH₂* + H₂(g)"}, {"series": "exchange with a surface group, as the face changes (reaction: NH₃(g) + H* → NH₂* + H₂(g); crystal: GaN; cover of the other sites: none; other atom's group: H; at a surface Ga atom)", "what_changes": "the face", "here": "(11-20)"}, {"series": "exchange with a surface group, as the crystal changes (reaction: NH₃(g) + H* → NH₂* + H₂(g); face: (11-20); cover of the other sites: none; other atom's group: H)", "what_changes": "the crystal", "here": "GaN, at a surface Ga atom"}], "method": {"slab": "The slab has 5 atomic layers, and was built at the bulk's r²SCAN+rVV10 lattice constants. Its lowest layer is held, as is the underside's ending of H. The top's reconstruction and cover were chosen, and weren't tested against others. For this record DFT relaxed all but the 32 held atoms of the slab's 98 (Ga₄₀N₄₀H₁₈), in a periodic cell of 11.01 by 10.35 Å at 90° (1.14 nm²) that is 22.5 Å high.", "dft": "Plane-wave PAW DFT in our DFT code, with a cutoff of 510 eV (around which the plane waves fade out), a 2×2 mesh of k-points shifted from Γ by 0.5 and 0.5 of a step, Gaussian smearing of 0.02 eV and a dipole correction. Each gas is one molecule in a box, at the same cutoff. Structures were converged on r²SCAN+rVV10's own forces, to 0.03 eV/Å unless a doubt says otherwise, by our optimiser, in which a learned potential only chooses the next point. Each energy is then a single point with a search for lower electronic states, magnetic ones included. The values in HSE06-D3(BJ), rev-vdW-DF2, RPBE and ωB97M-V are such single points on r²SCAN+rVV10's structures, and not those methods' own minima or saddles. RPBE has no dispersion term, so can put a state that dispersion binds, as it does a large adsorbed molecule, far too high.", "search": "Paths were searched with the potential PET-MAD (PET-MAD-S 1.6, learned from r²SCAN without spin), with D3(BJ) added. From 1 choice of reacting atoms it relaxed 112 poses with the bonds half made, tried to climb from 16 of them to saddles, and drove the bonds from 10 other starts, and found 19 paths, repeats included. 2 of the lowest paths were then tried in DFT. The record gives one that runs downhill from the gas if there is one, and otherwise the lowest, preferring those without side reactions. Each saddle has a negative curvature in DFT, and was followed down on both sides. A lower path, or another reaction altogether, may exist. Any barrier between the gas and the path's start wasn't searched for in DFT.", "zero_point_terms": "They are harmonic, from the vibrations of 10 atoms at and around the reacting bonds, with all the others held. Each is for r²SCAN+rVV10's own states, and needn't suit a method whose value is between others.", "warnings": "The optimiser's points go through the program's interface for dynamics, which can warn of a trajectory's energy whenever the search jumps to an unrelated structure. A real change of electronic state at a given structure shows against its single point, and is then listed as a doubt."}, "known_errors": ["This sort of step hasn't been checked against measurements. Where 17 of our saddles' energies from the gas were set against experiments, mostly for small molecules on silicon and metals, r²SCAN+rVV10 was off by 0.38 eV on average (70% of their mean size), and too low in 16. On the same structures the error was 0.30 eV (55%) in rev-vdW-DF2, 0.28 eV (51%) in RPBE.", "In 94 random steps of this kind, a second search with two to four times the tries found a path more than 0.1 eV lower, or one with no barrier, in 6, where barriers averaged 1.0 eV. Six slower ones hadn't ended, and neither search can find a mechanism that wasn't among its routes.", "On our structures, mostly of non-metals, VASP's single points repeated 133 of r²SCAN+rVV10's barriers to 0.008 eV on average (1% of their mean size), and 159 reaction energies to 0.012 eV (1%). A finer k-mesh moved such values by under 0.01 eV on average (under 1%), and by 0.17 eV at most.", "Energies are electronic ones, extrapolated to no smearing, with no zero-point, thermal or entropy terms and no spin–orbit coupling. They hold for this slab and coverage, and the slab's size wasn't varied for this case."], "doubts": ["Some of these results are doubtful; see the notes after them."], "reacting_bonds": {"site_and_mechanism": "the molecule's H atom bonds to the surface group's H atom, and the rest of the molecule stays on the surface", "bonds_to_form": ["H100–H97"], "bonds_to_break": ["N99–H100", "Ga10–H97"], "pairs_that_the_search_drew_together": ["N99–Ga10"]}, "outcome": "One saddle was found on the path. The path's largest rise is from the adsorbed complex to the products apart.", "values": [{"quantity": "barrier, for a later part of the step", "definition": "The energy of the saddle less that of the adsorbed complex. The path itself starts 0.42 eV above the latter, and no barrier between those two was calculated.", "eV": {"r²SCAN+rVV10": 1.72, "HSE06-D3(BJ)": 1.79, "rev-vdW-DF2": 1.64, "RPBE": 1.58, "ωB97M-V": 1.8}, "agreement": "The slab's 4 methods with dispersion span 0.16 eV, or 9% of r²SCAN+rVV10's value.", "zero_point_term_to_add_eV": {"r²SCAN+rVV10": -0.19}}, {"quantity": "saddle's energy from the gas, for a later part of the step", "definition": "The energy of the saddle less that of the reactants apart. It's negative where the saddle lies below the gas's level.", "eV": {"r²SCAN+rVV10": -0.21, "HSE06-D3(BJ)": -0.14, "rev-vdW-DF2": -0.12, "RPBE": 0.36, "ωB97M-V": -0.09}, "agreement": "The slab's 4 methods with dispersion agree on the sign, and span 0.12 eV, or 57% of r²SCAN+rVV10's value. RPBE, without dispersion, has the opposite sign to r²SCAN+rVV10.", "zero_point_term_to_add_eV": {"r²SCAN+rVV10": -0.05}}, {"quantity": "reverse barrier, for a part of the step", "definition": "The energy of the saddle less that of the path's end.", "eV": {"r²SCAN+rVV10": 0.04, "HSE06-D3(BJ)": 0.06, "rev-vdW-DF2": 0.03, "RPBE": 0.06, "ωB97M-V": 0.13}, "agreement": "The slab's 4 methods with dispersion span 0.10 eV.", "zero_point_term_to_add_eV": {"r²SCAN+rVV10": 0.01}}, {"quantity": "largest rise", "definition": "Each method's own largest rise from one state to a later one, between the reactants and the products, among the states that it calculated. In r²SCAN+rVV10 it's from the adsorbed complex to the products apart.", "eV": {"r²SCAN+rVV10": 1.76, "HSE06-D3(BJ)": 1.82, "rev-vdW-DF2": 1.64, "RPBE": 1.58, "ωB97M-V": 1.8}, "agreement": "The slab's 4 methods with dispersion span 0.18 eV, or 10% of r²SCAN+rVV10's value.", "zero_point_term_to_add_eV": {"r²SCAN+rVV10": -0.29}}, {"quantity": "adsorption energy", "definition": "The energy of the adsorbed complex less that of the reactants apart. It's negative where the gas binds, before it reacts. Only places near the reacting sites were searched.", "eV": {"r²SCAN+rVV10": -1.92, "HSE06-D3(BJ)": -1.92, "rev-vdW-DF2": -1.76, "RPBE": -1.22, "ωB97M-V": -1.89}, "agreement": "The slab's 4 methods with dispersion agree on the sign, and span 0.16 eV, or 8% of r²SCAN+rVV10's value. RPBE, without dispersion, has the same sign as r²SCAN+rVV10.", "zero_point_term_to_add_eV": {"r²SCAN+rVV10": 0.13}}, {"quantity": "reaction energy", "definition": "The energy of the products apart less that of the reactants apart. It's negative where the step releases energy. The surface after was relaxed from this path's end, and may not be in its lowest form.", "eV": {"r²SCAN+rVV10": -0.16, "HSE06-D3(BJ)": -0.1, "rev-vdW-DF2": -0.13, "RPBE": 0.1, "ωB97M-V": -0.12}, "agreement": "The slab's 4 methods with dispersion agree on the sign, and span 0.06 eV, or 38% of r²SCAN+rVV10's value. RPBE, without dispersion, has the opposite sign to r²SCAN+rVV10.", "zero_point_term_to_add_eV": {"r²SCAN+rVV10": -0.15}}, {"quantity": "reaction energy to the lowest product found", "definition": "The same equation's energy, to the lowest product found, which DFT relaxed from a like state that this or another case had reached on the same face. This case's series take this value. In it Ga10 is bonded to N12, N24 and N7; N99 is bonded to H101, H102 and Ga5.", "eV": {"r²SCAN+rVV10": -0.32, "HSE06-D3(BJ)": -0.27, "rev-vdW-DF2": -0.29, "RPBE": -0.02, "ωB97M-V": -0.28}, "agreement": "The slab's 4 methods with dispersion agree on the sign, and span 0.05 eV, or 16% of r²SCAN+rVV10's value."}, {"quantity": "reaction energy before anything leaves", "definition": "The energy of the path's end less that of the reactants apart.", "eV": {"r²SCAN+rVV10": -0.24, "HSE06-D3(BJ)": -0.2, "rev-vdW-DF2": -0.15, "RPBE": 0.3, "ωB97M-V": -0.22}, "agreement": "The slab's 4 methods with dispersion agree on the sign, and span 0.09 eV, or 38% of r²SCAN+rVV10's value. RPBE, without dispersion, has the opposite sign to r²SCAN+rVV10.", "zero_point_term_to_add_eV": {"r²SCAN+rVV10": -0.06}}, {"quantity": "desorption energy of what leaves", "definition": "The energy of the products apart less that of the path's end. It includes the surface's relaxation afterwards, and no barrier to it was searched for.", "eV": {"r²SCAN+rVV10": 0.08, "HSE06-D3(BJ)": 0.1, "rev-vdW-DF2": 0.01, "RPBE": -0.19, "ωB97M-V": 0.1}, "agreement": "The slab's 4 methods with dispersion agree on the sign, and span 0.09 eV. RPBE, without dispersion, has the opposite sign to r²SCAN+rVV10.", "zero_point_term_to_add_eV": {"r²SCAN+rVV10": -0.09}}], "notes": ["No rate is given, since the barrier or the vibrations that were calculated don't support one."], "states": {"about": "All of these are r²SCAN+rVV10's, unless a key names another method. An atom's number is its place in the cell, and a bonded neighbour is any atom within about 1.3 times the sum of the covalent radii, which at a saddle can be a mere contact. Energies count from the surface before the step, with any arriving gas far away. An imaginary wavenumber is from DFT's curvature along a direction that the optimiser's model gave, so its size is a lower limit. Stiff vibrations are the harmonic ones above 1300 cm⁻¹, of the atoms around the reacting bonds alone. A slab's gap and edges are those of the whole thin slab at its k-points, surface states and underside included, so they aren't the material's own. Those points omit Γ, so they can overstate even the slab's gap, and serve only to compare states. Where a molecule has no bound empty level, its LUMO is a state of its box. The dipole is the whole cell's, and is positive where its positive end is on top.", "in_order": [{"state": "the surface before the step", "is": "a minimum", "lengths_Å": {"Ga10–H97": 1.54}, "stiff_vibrations_per_cm": [1996, 3463], "bonded_neighbours_Å": {"Ga10": "H97 1.54, N12 1.88, N24 2.00, N7 2.06", "H97": "Ga10 1.54"}, "bader_charges_e": {"Ga10": 1.51, "H97": -0.38}, "gap_eV": {"r²SCAN+rVV10": 2.69, "HSE06-D3(BJ)": 3.55}, "band_edges_from_the_vacuum_eV": {"r²SCAN+rVV10": {"highest_filled": -5.7, "lowest_empty": -3.01}, "HSE06-D3(BJ)": {"highest_filled": -6.16, "lowest_empty": -2.61}}, "dipole_e_Å": 0.09}, {"state": "the arriving gas", "is": "a molecule of NH₃", "lengths_Å": {"N99–H100": 1.01}, "stiff_vibrations_per_cm": [1670, 1671, 3473, 3592, 3595], "bonded_neighbours_Å": {"N99": "H100 1.01, H101 1.01, H102 1.01", "H100": "N99 1.01"}, "bader_charges_e": {"N99": -1.05, "H100": 0.35}, "homo_lumo_gap_eV": {"r²SCAN+rVV10": 6.23, "HSE06-D3(BJ)": 6.76}}, {"state": "the adsorbed complex", "is": "a minimum off the path, the lowest that was found with the gas whole, which may lie at another site", "energy_eV": -1.92, "lengths_Å": {"N99–H100": 1.04, "N99–Ga5": 2.02, "H102–Ga5": 2.44}, "stiff_vibrations_per_cm": [1607, 1682, 1967, 3121, 3180, 3449, 3553], "bonded_neighbours_Å": {"Ga5": "N4 1.86, N7 1.92, N19 1.95, N99 2.02", "N99": "H101 1.01, H102 1.03, H100 1.04, Ga5 2.02", "H100": "N99 1.04", "H102": "N99 1.03"}, "bader_charges_e": {"Ga5": 1.69, "N99": -1.22, "H100": 0.46, "H102": 0.46, "sum over the atoms from the gas": 0.1}, "gap_eV": {"r²SCAN+rVV10": 2.7, "HSE06-D3(BJ)": 3.55}, "dipole_e_Å": 0.49, "other_bonds_since_the_reactants": "Ga5–N99 formed"}, {"state": "the path's start", "is": "a minimum", "energy_eV": -1.5, "lengths_Å": {"H100–H97": 3.06, "N99–H100": 1.01, "Ga10–H97": 3.74, "N99–Ga10": 2.01}, "other_bonds_since_the_reactants": "Ga14–H97 formed"}, {"state": "the saddle", "is": "a saddle", "energy_eV": -0.21, "lengths_Å": {"H100–H97": 0.79, "N99–H100": 2.02, "Ga10–H97": 3.59, "N99–Ga10": 1.87}, "angles_deg": {"N99–H100–H97": 166, "Ga10–H97–H100": 30}, "imaginary_wavenumber_per_cm": 139, "stiff_vibrations_per_cm": [1552, 3462, 3497, 3517, 3596], "bonded_neighbours_Å": {"Ga10": "N99 1.87, N12 1.87, N24 1.97, N7 2.04", "H97": "H100 0.79", "N99": "H101 1.01, H102 1.01, Ga10 1.87", "H100": "H97 0.79"}, "bader_charges_e": {"Ga10": 1.7, "H97": -0.22, "N99": -1.25, "H100": 0.21}, "gap_eV": {"r²SCAN+rVV10": 2.75, "HSE06-D3(BJ)": 3.61}, "dipole_e_Å": 0.28}, {"state": "the path's end", "is": "a minimum", "energy_eV": -0.24, "lengths_Å": {"H100–H97": 0.76, "N99–H100": 2.78, "Ga10–H97": 3.7, "N99–Ga10": 1.85}, "stiff_vibrations_per_cm": [1536, 3465, 3511, 3616, 4136], "bonded_neighbours_Å": {"Ga10": "N99 1.85, N12 1.88, N24 1.99, N7 2.05", "H97": "H100 0.76", "N99": "H102 1.01, H101 1.01, Ga10 1.85", "H100": "H97 0.76"}, "bader_charges_e": {"Ga10": 1.7, "H97": -0.06, "N99": -1.3, "H100": 0.08}, "gap_eV": {"r²SCAN+rVV10": 2.53, "HSE06-D3(BJ)": 3.49}, "dipole_e_Å": 0.24}, {"state": "the surface after the step", "is": "a minimum", "lengths_Å": {"N99–Ga10": 1.85}, "stiff_vibrations_per_cm": [1551, 3466, 3497, 3591], "bonded_neighbours_Å": {"Ga10": "N99 1.85, N12 1.88, N24 2.00, N7 2.05", "N99": "H102 1.01, H101 1.01, Ga10 1.85"}, "bader_charges_e": {"Ga10": 1.69, "N99": -1.29}, "gap_eV": {"r²SCAN+rVV10": 2.5, "HSE06-D3(BJ)": 3.45}, "band_edges_from_the_vacuum_eV": {"r²SCAN+rVV10": {"highest_filled": -5.66, "lowest_empty": -3.16}, "HSE06-D3(BJ)": {"highest_filled": -6.23, "lowest_empty": -2.77}}, "dipole_e_Å": 0.0}, {"state": "the leaving gas", "is": "a molecule of H₂", "lengths_Å": {"H100–H97": 0.74}, "stiff_vibrations_per_cm": [4431], "bonded_neighbours_Å": {"H97": "H100 0.74", "H100": "H97 0.74"}, "bader_charges_e": {"H97": 0.0, "H100": 0.0}, "homo_lumo_gap_eV": {"r²SCAN+rVV10": 10.91, "HSE06-D3(BJ)": 11.49}}]}, "structures": {"about": "Positions in Å of the reacting groups and the atoms that hold them, with the vacuum along +z. The slab is periodic in its plane, so two bonded atoms may be printed a cell apart. The minima and saddles are r²SCAN+rVV10's.", "the path's start": "N7 4.61 4.53 13.63; Ga10 6.43 5.31 13.61; N12 6.39 7.15 13.65; Ga14 10.07 7.82 13.84; N24 7.31 4.55 12.07; H97 9.30 7.22 15.06; N99 7.52 4.54 15.10; H100 7.42 5.01 16.00; H101 8.52 4.63 14.79; H102 7.31 3.55 15.18", "the saddle": "N7 4.62 4.54 13.63; Ga10 6.51 5.30 13.75; N12 6.38 7.17 13.62; Ga14 10.19 7.86 13.54; N24 7.31 4.56 12.11; H97 9.26 7.12 15.17; N99 7.47 4.97 15.32; H100 8.84 6.45 15.12; H101 7.80 4.03 15.47; H102 6.99 5.28 16.16", "the path's end": "N7 4.58 4.54 13.60; Ga10 6.49 5.27 13.79; N12 6.42 7.14 13.65; Ga14 10.24 7.88 13.49; N24 7.30 4.56 12.11; H97 9.19 7.25 15.35; N99 7.23 4.59 15.34; H100 9.22 6.53 15.13; H101 7.10 3.60 15.50; H102 7.02 5.10 16.19"}, "notes_on_the_results": {"doubts": ["The path's start lies 0.42 eV above the adsorbed complex. No path up to it was converged, so a higher saddle may lie there. Or a much easier way may start from that complex.", "At the path's start Ga10–H97 parted already. No saddle was located for that, and one may lie higher.", "In the adsorbed complex, from which the barrier counts, the gas is bonded to Ga5 and not to the reacting site. It binds there by 1.92 eV in r²SCAN+rVV10, so much of that value may be its release, and not the reaction's own barrier.", "In its lowest product the fragment is on a neighbouring Ga atom, and the group's own site is bare, so the reaction energy includes any difference between those sites."]}, "run_times": ["relaxations with the learned potential PET-MAD and D3(BJ) (98 atoms): 29 s on 8 vCPUs (Intel Xeon).", "search for the step's paths with the learned potential PET-MAD and D3(BJ), 2 runs (102 atoms): 953 to 1,919 s each on 16 vCPUs (AMD EPYC).", "r²SCAN+rVV10 relaxation in our DFT code, with the learned potential PET-MAD choosing the steps, 10 runs (98 to 102 atoms): 42 to 180 s each on 16 vCPUs (AMD EPYC, AMD EPYC 9755, Intel Xeon).", "r²SCAN+rVV10 single point in our DFT code, with a search for lower electronic states, 13 runs (98 to 102 atoms): 72 to 220 s each on 16 vCPUs (AMD EPYC, AMD EPYC 9755, Intel Xeon).", "r²SCAN+rVV10 relaxation of a molecule in our DFT code, with the learned potential PET-MAD choosing the steps, 2 runs (2 to 4 atoms): 12 to 33 s each on 8 vCPUs (AMD EPYC, AMD EPYC 9755).", "r²SCAN+rVV10 single point of a molecule in our DFT code, with a search for lower electronic states, 2 runs (2 to 4 atoms): 13 to 35 s each on 8 vCPUs (AMD EPYC, AMD EPYC 9755).", "r²SCAN+rVV10 search for saddles and their ends in our DFT code, with the learned potential PET-MAD choosing the steps (102 atoms): 435 s on 16 vCPUs (AMD EPYC).", "search for the lowest product with the learned potential PET-MAD and D3(BJ), 2 runs (102 atoms): 260 to 322 s each on 16 vCPUs (AMD EPYC).", "rev-vdW-DF2 single point in our DFT code, with a search for lower electronic states, 2 runs (98 to 100 atoms): 77 to 87 s each on 16 vCPUs (AMD EPYC).", "RPBE single point in our DFT code, with a search for lower electronic states, 2 runs (98 to 100 atoms): 44 to 106 s each on 16 vCPUs (AMD EPYC, Intel Xeon).", "HSE06-D3(BJ) single point in our DFT code, with a search for lower electronic states (100 atoms): 26 s on one H100.", "ωB97M-V single point in our DFT code, with a search for lower electronic states (100 atoms): 52 s on one H100.", "rev-vdW-DF2 single point of a molecule in our DFT code, with a search for lower electronic states, 2 runs (2 to 4 atoms): 10 to 21 s each on 8 vCPUs (AMD EPYC, AMD EPYC 9755).", "RPBE single point of a molecule in our DFT code, with a search for lower electronic states, 2 runs (2 to 4 atoms): 6 to 7 s each on 8 vCPUs (AMD EPYC, AMD EPYC 9755).", "HSE06-D3(BJ) single point of a molecule in our DFT code, with a search for lower electronic states, 2 runs (2 to 4 atoms): 11 to 12 s each on 8 vCPUs (AMD EPYC, AMD EPYC 9755).", "ωB97M-V single point of a molecule in our DFT code, with a search for lower electronic states, 2 runs (2 to 4 atoms): 32 to 81 s each on 8 vCPUs (AMD EPYC, AMD EPYC 9755).", "HSE06-D3(BJ) single point in our DFT code, with a search for lower electronic states (98 atoms): 575 s on 16 vCPUs (Intel Xeon).", "ωB97M-V single point in our DFT code, with a search for lower electronic states (98 atoms): 1,604 s on 16 vCPUs (AMD EPYC).", "rev-vdW-DF2 single points on 4 structures in our DFT code, with a search for lower electronic states (102 atoms): 287 s on 16 vCPUs (AMD EPYC).", "RPBE single points on 4 structures in our DFT code, with a search for lower electronic states (102 atoms): 491 s on 16 vCPUs (Intel Xeon).", "HSE06-D3(BJ) single points on 4 structures in our DFT code, with a search for lower electronic states (102 atoms): 1,976 s on 16 vCPUs (AMD EPYC).", "ωB97M-V single points on 4 structures in our DFT code, with a search for lower electronic states (102 atoms): 8,557 s on 16 vCPUs (Intel Xeon).", "r²SCAN+rVV10 force constants by finite differences in our DFT code, 5 runs (98 to 102 atoms): 781 to 1,448 s each on 16 vCPUs (AMD EPYC, AMD EPYC 9755, Intel Xeon).", "r²SCAN+rVV10 force constants by finite differences in our DFT code, 2 runs (2 to 4 atoms): 39 to 40 s each on 8 vCPUs (AMD EPYC, AMD EPYC 9755)."]}